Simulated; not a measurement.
{"formula": "YPtZn", "space_group": "P-62m", "property": "electric field gradients and quadrupole couplings", "method": {"name": "r²SCAN", "program": "dft", "known_error": "These runs use's own PAW data, which differ from the ground state's."}, "notes": ["The gradients are for atoms at rest. Vzz is the tensor's principal value of largest size. A coupling is the size of eQVzz/h, for the isotope's tabulated quadrupole moment Q (Stone, IAEA, INDC(NDS)-0833, 2021). A site's number counts its element's sites in the structure's order.", "Spin–orbit coupling is left out, which can move the gradients at and beside Pt. In our tests it moved some heavy elements' by next to nothing, and Bi's in Bi₂Se₃ by over half."], "caution": "Some of these results are doubtful; see the notes after them.", "values": {"sites": {"Y": {"Vzz_1e21_V_per_m2": 1.26, "asymmetry": 0.87}, "Pt1": {"Vzz_1e21_V_per_m2": 6.59, "asymmetry": 0.0, "Vzz_axis": "along c"}, "Pt2": {"Vzz_1e21_V_per_m2": 23.6, "asymmetry": 0.0, "Vzz_axis": "along c"}, "Zn": {"Vzz_1e21_V_per_m2": 2.17, "asymmetry": 0.26, "isotope": "67Zn", "quadrupole_coupling_size_MHz": 6.39, "highest_NQR_line_MHz": 1.89}}}, "structure": {"cell": {"a": 7.215, "c": 3.892}, "sites": [["Y", "3f", 0.4055, 0, 0], ["Pt", "1a", 0, 0, 0], ["Pt", "2d", "1/3", "2/3", 0.5], ["Zn", "3g", 0.7526, 0, 0.5]], "relaxed_in": "r²SCAN", "starting_structure": "a calculated one from the Open Quantum Materials Database"}, "ground_state": {"method": "r²SCAN", "program": "dft", "energy_above_hull_meV_per_atom": 14, "magnetic_order": "none"}, "notes_on_the_results": {"notes": ["By Löwdin's projections in the DFT code, Pt1's d orbitals hold 9.24 electrons, and dxy + dx²−y² − (dxz + dyz)/2 − dz² is −0.03, with z along the axis of Vzz; Pt2's d orbitals hold 9.13 electrons, and dxy + dx²−y² − (dxz + dyz)/2 − dz² is +0.03, with z along the axis of Vzz. These counts move charge from anions to cations, so they compare only between sites with like neighbours, and to about 0.03 electron. A positive imbalance makes Vzz more positive, but uneven p orbitals, which aren't counted, often outweigh it.", "The gradient at Pt1 and Pt2 is what is left of large parts that cancel.", "At Y and Zn, a coarser mesh of k-points may change the gradient by up to a quarter, or by 0.04 × 10²¹ V/m² where it is small.", "We haven't compared a gradient at Pt1 and Pt2 with measurement, so the known error doesn't cover it.", "Where the asymmetry is near 1, Vzz's sign and axis say little.", "The remaining notes are on the crystal's structure and ground state.", "The crystal lies 14 meV per atom above another structure of this formula, one built by analogy with a form of ErPtZn, in space group Pnma."]}, "run_times": {"this_property": ["r²SCAN single point with electric field gradients (9 atoms, 3,024 k-points): 92 s on 4 vCPUs (Intel Xeon).", "r²SCAN single point with electric field gradients on a coarser k-mesh as a check (9 atoms, 1,296 k-points): 79 s on 4 vCPUs (Intel Xeon).", "r²SCAN single point (9 atoms, 637 k-points): 33 s on 4 vCPUs (AMD EPYC).", "Together these used 14 vCPU-minutes."]}}